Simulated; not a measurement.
{"title": "The binding of Al–F pairs in Ru", "host": {"structure": "hexagonal close-packed", "space_group": "P6_3/mmc (194)", "sites_in_the_supercell": 96, "its_shortest_side_Å": 10.8}, "method": "Plane-wave PAW DFT in VASP 6.6.1, at 0 K and with no zero-point energy, in one periodic supercell of the ideal crystal. The learned potential PET-MAD proposed starts, and r²SCAN relaxed them. PBEsol and RPBE are single points on those structures, scaled to each one's own volume, and might themselves prefer others. All three share r²SCAN's corrections for a denser k-mesh and for elastic images. Relaxations were at a fixed lattice, at 420 eV on a 3×3×2 shifted mesh. The pairs' began shaken, and any symmetry that they nearly ended with was then made exact. The guests' values are from final single points at 500 eV, on a 4×4×4 shifted mesh, with Gaussian smearing of 0.2 eV extrapolated to none. The denser mesh is 6×6×6 shifted, with r²SCAN's density held, so VASP warns of its stress and forces, which aren't used. The ratios of the host's axes are r²SCAN's in our DFT code, another code. The potential relaxed 25 placings of the pair, and r²SCAN 5 of those: the nearest few, and the potential's lowest. So a lower form, or a bound one further apart, can have been missed. Sites are compared without the correction for images, with a replaced atom going to the bulk. No run with a guest had spin.", "definitions": "A binding energy is the total energy of the two lone guests' cells, less that of the pair's cell and the perfect one, so it's positive where they attract. It's corrected for each cell's elastic energy with its periodic images, by point dipoles in an anisotropic continuum, from r²SCAN's stresses and stiffness in all three methods. Each guest is on the site that r²SCAN found lowest for it alone, of those listed as tried, and may shift in a pair. Only the lowest place of each sort is given, and another, such as a second kind of void, can lie within 0.03 eV. The host lacks only the atoms that the guests replace. No further vacancy, antisite or third guest takes part, and nothing precipitates, though any of those may lie far lower. Spins are collinear, with no spin–orbit coupling. A relaxation volume is that by which the free crystal would swell, and a moment is that in the atom's own sphere. A guest's neighbours are the host's atoms up to 0.35 Å beyond its nearest. A lone guest's offset of under 0.1 Å from its site may only be left from a shaken start.", "lab_check": "Pairs of two substitutional guests narrowly missed one of our marks against measurements. For five first-neighbour pairs of In in Cu and Ag, measured by perturbed angular correlation (tabulated by Baumvol et al., Phys. Rev. B 22, 5115), r²SCAN's mean error is 0.032 eV, or 29% of their mean binding, where the mark was 30%. But its mean error in their differences is 78% of the mean difference, where the mark was 70%. The sign is right in those five, and in five of six others of In in Ag (measured by Sternik and Królas). The sixth, In–Mn, attracts in the lab, while r²SCAN finds next to no binding. No other host, and no non-metal guest, was checked.", "known_errors": "The cell's size is probably the largest error. Going from 108 to 256 atoms moved r²SCAN's binding energy of the closest pair by 0.004 eV (2%) for Al–Al in Cu and 0.005 (10%) for Cu–Cu in Al, but by 0.08 (48%) for Ti–O in Al, whose greatest fell by 0.06 (60%). So one of under about 0.1 eV may be the cell's, even where the methods agree. Relaxing at the coarser settings can leave 0.02 eV, which is 20% of a weak binding of 0.1 eV. In five cases, denser meshes moved r²SCAN's by up to 0.024 eV (at most 14% of a case's largest), and the other two methods', with the shared correction, by up to 0.04 (at most 42%). In two, a higher cutoff with harder datasets moved them by up to 0.008 eV (5%). Those tests moved a lone guest's relaxation volume by up to 1.3 Å³ (20%). A harder search with the same potential, from another seed, found no lower pair in 6 of 6 cases. All these tests were in Al or Cu, but for one of the self-consistent mesh in Mo. Halving the smearing moves a binding energy by 0.005 eV on average (5% of a weak one), and by up to 0.025. No second code has repeated these values.", "host's_volume_per_atom_Å³": {"r²SCAN": 13.56, "PBEsol": 13.33, "RPBE": 13.97}, "lone_guests_in_r²SCAN": {"Al": {"site": "in place of Ru", "neighbours_Å": "6 Ru at 2.67, 6 Ru at 2.73", "off_its_site_Å": 0.0, "Bader_charge": 2.0, "relaxation_volume_Å³": 0.6, "principal_elastic_dipoles_eV": [0.2, 0.2, 3.9]}, "F": {"site": "off-centre in a vacancy of Ru", "other_sites_tried_eV_above_it": {"between the sites": 1.45}, "neighbours_Å": "3 Ru at 2.15", "off_its_site_Å": 0.73, "Bader_charge": -0.68, "relaxation_volume_Å³": 0.2, "principal_elastic_dipoles_eV": [-1.3, 1.2, 1.2]}}, "pairs": [{"distance_Å": 1.83, "binding_energy_eV": {"r²SCAN": 0.706, "PBEsol": 0.658, "RPBE": 0.668}, "of_which_the_corrections_eV": {"for_images": 0.0, "to_the_densest_mesh": -0.025}, "r²SCAN": {"their_sites'_distance_Å": 2.71, "shared_neighbours": 3, "change_in_relaxation_volume_Å³": 0.3, "host's_largest_move_Å": 0.13, "Al": {"neighbours_Å": "3 Ru at 2.60, 1 Ru at 2.62, 2 Ru at 2.64, 1 Ru at 2.68, 1 Ru at 2.82, 2 Ru at 2.83", "off_its_site_Å": 0.18, "Bader_charge": 2.11}, "F": {"neighbours_Å": "2 Ru at 2.32, 1 Ru at 2.35, 1 Ru at 2.56", "off_its_site_Å": 1.07, "Bader_charge": -0.84}}}, {"distance_Å": 1.86, "binding_energy_eV": {"r²SCAN": 0.761, "PBEsol": 0.755, "RPBE": 0.73}, "of_which_the_corrections_eV": {"for_images": -0.001, "to_the_densest_mesh": -0.025}, "r²SCAN": {"their_sites'_distance_Å": 2.65, "shared_neighbours": 2, "change_in_relaxation_volume_Å³": 0.0, "host's_largest_move_Å": 0.08, "Al": {"neighbours_Å": "2 Ru at 2.62, 2 Ru at 2.65, 1 Ru at 2.69, 2 Ru at 2.70, 2 Ru at 2.73, 2 Ru at 2.87", "off_its_site_Å": 0.1, "Bader_charge": 2.06}, "F": {"neighbours_Å": "2 Ru at 2.19", "off_its_site_Å": 0.96, "Bader_charge": -0.82}}}, {"distance_Å": 3.19, "binding_energy_eV": {"r²SCAN": 0.223, "PBEsol": 0.268, "RPBE": 0.224}, "of_which_the_corrections_eV": {"for_images": -0.001, "to_the_densest_mesh": -0.028}, "r²SCAN": {"their_sites'_distance_Å": 2.65, "shared_neighbours": 0, "change_in_relaxation_volume_Å³": 0.1, "host's_largest_move_Å": 0.06, "Al": {"neighbours_Å": "2 Ru at 2.66, 1 Ru at 2.68, 4 Ru at 2.70, 2 Ru at 2.71, 2 Ru at 2.75", "off_its_site_Å": 0.05, "Bader_charge": 1.91}, "F": {"neighbours_Å": "2 Ru at 2.16, 1 Ru at 2.19", "off_its_site_Å": 0.7, "Bader_charge": -0.68}}}, {"distance_Å": 3.46, "binding_energy_eV": {"r²SCAN": -0.043, "PBEsol": -0.034, "RPBE": -0.043}, "of_which_the_corrections_eV": {"for_images": -0.002, "to_the_densest_mesh": -0.013}, "r²SCAN": {"their_sites'_distance_Å": 3.79, "shared_neighbours": 2, "change_in_relaxation_volume_Å³": -0.2, "host's_largest_move_Å": 0.07, "Al": {"neighbours_Å": "1 Ru at 2.65, 3 Ru at 2.67, 2 Ru at 2.68, 2 Ru at 2.72, 4 Ru at 2.73", "off_its_site_Å": 0.01, "Bader_charge": 1.99}, "F": {"neighbours_Å": "3 Ru at 2.15", "off_its_site_Å": 0.71, "Bader_charge": -0.68}}}, {"distance_Å": 3.6, "binding_energy_eV": {"r²SCAN": -0.098, "PBEsol": -0.093, "RPBE": -0.105}, "of_which_the_corrections_eV": {"for_images": -0.002, "to_the_densest_mesh": -0.02}, "r²SCAN": {"their_sites'_distance_Å": 4.27, "shared_neighbours": 3, "change_in_relaxation_volume_Å³": -0.2, "host's_largest_move_Å": 0.05, "Al": {"neighbours_Å": "3 Ru at 2.65, 3 Ru at 2.68, 6 Ru at 2.73", "off_its_site_Å": 0.02, "Bader_charge": 1.99}, "F": {"neighbours_Å": "3 Ru at 2.13", "off_its_site_Å": 0.69, "Bader_charge": -0.67}}}], "greatest_binding_energy_of_these_eV": {"r²SCAN": 0.761, "PBEsol": 0.755, "RPBE": 0.73}, "the_methods'_agreement": {"r²SCAN's_lowest_form_within_0.15_Å_of_the_closest": "attracts in r²SCAN, PBEsol and RPBE", "each_method's_lowest_form": "attracts in r²SCAN, PBEsol and RPBE", "methods_that_prefer_another_form_than_r²SCAN's_by_over_0.02_eV": "none"}, "pairing_constant": {"about": "The number of pairs over the product of the lone guests' numbers, all three counted per host atom, in a dilute solution at equilibrium. It's summed over the listed forms that bind, each by its number of orientations, and has no vibrational or magnetic entropy, so it's good only to an order of magnitude at best. It's less sure where a lone guest rattles on its site, as F does in Cu, whose 24 orientations could as well count as one. The guests may not move fast enough to reach it.", "log10_at_100_°C": {"r²SCAN": 10.8, "PBEsol": 10.7, "RPBE": 10.4}, "log10_at_400_°C": {"r²SCAN": 6.3, "PBEsol": 6.2, "RPBE": 6.1}}, "atoms_near_r²SCAN's_lowest_pair_Å": "Al 0.00 0.00 0.00; F 1.19 -0.69 -1.25; Ru 1.45 -2.48 -0.01; Ru 2.87 -0.02 -0.01; Ru 0.09 1.52 2.13; Ru -1.27 -0.84 2.13; Ru -1.29 2.31 -0.02; Ru -2.65 -0.04 -0.02; Ru 0.06 1.55 -2.21; Ru -1.31 -0.83 -2.21; Ru 1.44 -0.83 2.11; Ru 1.46 2.31 -0.04; Ru -1.27 -2.42 -0.04; Ru 2.82 1.55 -2.17; Ru 0.07 -3.22 -2.17; Ru 2.81 -3.20 -2.17; Ru 4.17 -0.83 -2.17; Ru 0.10 -0.06 -4.29", "doubts": ["Some of these results are doubtful; see the notes after them."], "notes_on_the_results": {"doubts": ["Alone, F is in effect an interstitial bound to a vacancy, so part of a binding may be to the vacancy.", "r²SCAN's binding energy is still -0.10 eV in the farthest form, so further shells, and the guests' periodic images, may matter too."]}, "run_times": ["a reference's energy against its size, by r²SCAN in VASP (2 atoms): 155 s on 32 vCPUs (AMD EPYC).", "a reference's energy against its size, by PBEsol in VASP (2 atoms): 89 s on 32 vCPUs (AMD EPYC).", "a reference's energy against its size, by RPBE in VASP (2 atoms): 108 s on 32 vCPUs (AMD EPYC).", "a relaxation by r²SCAN at the quick settings, in VASP, 13 runs (96 to 97 atoms): 1,445 to 33,849 s each on 32 vCPUs (AMD EPYC, Intel Xeon).", "the strained host, for its stiffness, by r²SCAN in VASP, 6 runs (2 atoms): 556 to 1,048 s each on 32 vCPUs (AMD EPYC).", "tests of the perfect cell for a distortion and a moment, by r²SCAN in VASP (96 atoms): 9,716 s on 32 vCPUs (AMD EPYC).", "a single point by r²SCAN at the final settings, and on a denser mesh with its density held, in VASP, 9 runs (96 to 97 atoms): 3,997 to 24,561 s each on 32 vCPUs (AMD EPYC, Intel Xeon).", "a search with the learned potential PET-MAD, 6 runs: 35 to 154 s each on 8 vCPUs (AMD EPYC, Intel Xeon).", "a single point by PBEsol at the final settings, in VASP, 8 runs (96 atoms): 813 to 2,965 s each on 32 vCPUs (AMD EPYC, Intel Xeon).", "a single point by RPBE at the final settings, in VASP, 8 runs (96 atoms): 623 to 3,443 s each on 32 vCPUs (AMD EPYC, Intel Xeon)."]}